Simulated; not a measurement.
{"material": "Cmcm BaPd(010) on P6/mmm VB₂(10-11)", "family": "joints between two conductors", "design": {"substrate": "VB2", "film": "BaPd", "fit": 1}, "method": "One abrupt interface between two stoichiometric slabs in vacuum, at 0 K, with the film strained to the substrate. Indices are on the axes of each space group's standard setting. Each crystal was relaxed beforehand in r²SCAN+rVV10 in VASP. The learned potential PET-MAD ranked its faces and endings, and with D3 chose the arrangement, and but for magnetic metals and some other magnets set the film's thinning and inner displacements and each slab's far face, which DFT holds as they are. r²SCAN+rVV10 in our DFT code (PAW, 480 eV, dipole correction) relaxed up to 6 Å on each side of the interface, and the same atoms of each slab alone, for up to three pairs of endings. The values are those of the pair with the highest work of separation less the cost of its two cuts, which is the potential's less what the bare slabs gain in DFT.", "check_against_measurements": {"summary": "The works were compared with published values for 30 pairs. The 6 pairs of solid elements, whose values rest on estimated surface energies, were 0.27 J/m² off (root mean square), but the 24 of a metal on a carbide, nitride or boride, mostly measured as liquid drops and then raised by 28% (the median by which the solid metals' calculated surface energies exceed their liquids' measured surface tensions), were 1.3 J/m² too high on average, and their differences hardly beat predicting none (1.15 against 1.26 J/m²). The work functions of 41 faces, nearly all of elements, were 0.31 eV off, and 0.11 eV too low on average. Works between other compounds, and the distance, are unchecked. About a fifth of the library was added after this comparison: most of its magnets, ordered alloys and semimetals, every crystal of over 24 atoms, and those with Pr, Nd or a noble gas.", "properties": {"work of separation": {"bar": "missed, with an error in a change of 1.18 J/m², against a bar of 0.45 and 1.44 for predicting no change", "least_change_taken_as_resolved": "1.45 J/m²"}, "contact potential": {"bar": "missed, with an error in a change of 0.41 eV, against a bar of 0.30 and 0.82 for predicting no change", "least_change_taken_as_resolved": "0.45 eV"}}}, "warnings": ["Nothing tests how far the two crystals would react in time, or whether this interface could be grown. Other faces, endings or oxygen contents can give very different values."], "substrate": {"formula": "VB2", "space_group": "P6/mmm", "lattice_lengths_A": [2.986, 2.986, 3.008], "face": "(10-11)", "cells_in_the_ending": 1, "outer_planes_before_relaxing": "B, V at 0.3 Å, B at 0.7 Å, B at 2.0 Å", "on_the_relaxed_bare_face": "each element's outermost atom lies at a depth of 0.0 Å for B and 0.4 Å for V", "bare_work_function_eV": 4.73}, "film": {"formula": "BaPd", "space_group": "Cmcm", "lattice_lengths_A": [4.395, 11.812, 4.611], "face": "(010)", "cells_in_the_ending": 1, "outer_planes_before_relaxing": "Ba, Pd at 0.8 Å, Pd at 2.5 Å", "on_the_relaxed_bare_face": "each element's outermost atom lies at a depth of 0.0 Å for Ba and 1.0 Å for Pd", "note": "The lattice lengths are the unstrained crystal's, and the bare levels the strained film's.", "bare_work_function_eV": 2.11}, "fit": "7 cells of BaPd(010) on 12 of VB₂(10-11), with [10-2] along [14-5-6], in 142.1 Å² and 272 atoms; the film is strained by +3.9% and −3.5% in the plane and +0.1% along its normal", "values": {"work_of_separation_J_per_m2": 1.27, "shortest_distance_across_A": 2.79, "contact_potential_eV": -2.62}, "standard_errors": {}, "definitions": {"work_of_separation_J_per_m2": "The energy to part the interface into two relaxed slabs, with the film still strained.", "shortest_distance_across_A": "The shortest distance between an atom of the substrate and one of the film.", "contact_potential_eV": "The film's work function less the substrate's, on the bare faces that join."}, "search": ["the learned potential PET-MAD, with D3's dispersion, relaxed 32 placings, and has a work of separation of 1.51 J/m² for this one", "VB₂ ends, before relaxing and in one cell of its face, in B, V at 0.3 Å, B at 0.7 Å, B at 2.0 Å", "BaPd ends, before relaxing and in one cell of its face, in Ba, Pd at 0.8 Å, Pd at 2.5 Å"], "other_endings": [], "bonding": "shortest distance across 2.79 Å (Ba–B, the film's atom first); contacts within 1.17 times their covalent radii and 0.7 Å of both atoms' shortest: Ba–B 12.7 per nm² at 2.79–3.43 Å, Ba–V 4.2 per nm² at 3.15–3.64 Å", "structure": {"cell_A": [[-5.971, 7.933, 0.0], [-11.942, -7.933, 0.0], [0.0, 0.0, 35.84]], "symbols": "B V B B V B B V B B V B B V B B V B B V B B V B B V B B V B B V B B V B B V B B V B B V B B V B B V B B V B B V B B V B B V B B V B B V B B V B B V B B V B B V B B V B B V B B V B B V B B V B B V B B V B B V B B V B B V B B V B B V B B V B B V B B V B B V B B V B B V B B V B B V B B V B B V B B V B B V B B V B B V B B V B B V B B V B B V B B V B B V B B V B B V B B V B B V B B V B B V B B V B B V B B V B B V B B V B B V B B V B Ba Pd Pd Ba Ba Pd Pd Ba Ba Pd Pd Ba Ba Pd Pd Ba Ba Pd Pd Ba Ba Pd Pd Ba Ba Pd Pd Ba Ba Pd Pd Ba Ba Pd Pd Ba Ba Pd Pd Ba Ba Pd Pd Ba Ba Pd Pd Ba Ba Pd Pd Ba Ba Pd Pd Ba", "substrate_atoms": 216, "positions_from_the_learned_potential_A": [[-13.43, -2.75, 6.82], [-13.44, -0.4, 7.24], [-11.94, -2.12, 7.24], [-11.94, -1.06, 8.74], [-13.43, -2.76, 9.12], [-13.44, -0.5, 9.41], [-11.94, -3.34, 10.72], [-11.94, -1.09, 11.04], [-13.44, -2.79, 11.37], [-13.44, -1.67, 12.67], [-11.94, -3.37, 12.99], [-11.94, -1.12, 13.32], [-13.43, -3.97, 14.63], [-13.43, -1.71, 14.93], [-11.94, -3.4, 15.29], [-11.94, -2.35, 16.77], [-13.42, -4.05, 16.8], [-13.43, -1.72, 17.24], [-14.93, 1.21, 6.82], [-8.96, -4.37, 7.24], [-13.43, 1.85, 7.24], [-13.43, 2.91, 8.74], [-14.93, 1.21, 9.12], [-8.96, -4.46, 9.41], [-13.44, 0.62, 10.72], [-13.44, 2.88, 11.04], [-14.93, 1.17, 11.37], [-8.96, -5.64, 12.67], [-13.44, 0.6, 12.99], [-13.43, 2.85, 13.32], [-14.93, -0.0, 14.63], [-8.96, -5.67, 14.92], [-13.44, 0.56, 15.28], [-13.44, 1.62, 16.77], [-14.92, -0.08, 16.78], [-8.95, -5.66, 17.19], [-10.45, -2.75, 6.82], [-10.45, -0.4, 7.24], [-8.96, -2.12, 7.24], [-8.96, -1.06, 8.74], [-10.45, -2.76, 9.12], [-10.45, -0.5, 9.41], [-8.96, -3.34, 10.72], [-8.96, -1.09, 11.04], [-10.45, -2.79, 11.37], [-10.45, -1.67, 12.67], [-8.96, -3.37, 12.99], [-8.96, -1.11, 13.32], [-10.45, -3.97, 14.62], [-10.45, -1.7, 14.91], [-8.96, -3.4, 15.28], [-8.96, -2.34, 16.77], [-10.44, -4.05, 16.77], [-10.45, -1.68, 17.13], [-11.94, 1.21, 6.82], [-11.94, 3.56, 7.24], [-10.45, 1.85, 7.24], [-10.45, 2.91, 8.74], [-11.94, 1.21, 9.12], [-11.94, 3.47, 9.41], [-10.45, 0.62, 10.72], [-10.45, 2.88, 11.04], [-11.94, 1.17, 11.37], [-11.94, 2.3, 12.67], [-10.45, 0.6, 12.99], [-10.45, 2.85, 13.32], [-11.94, 0.0, 14.62], [-11.94, 2.27, 14.91], [-10.45, 0.57, 15.29], [-10.46, 1.63, 16.78], [-11.94, -0.07, 16.77], [-11.95, 2.29, 17.12], [-7.46, -2.75, 6.82], [-7.46, -0.4, 7.24], [-5.97, -2.12, 7.24], [-5.97, -1.06, 8.74], [-7.46, -2.76, 9.12], [-7.46, -0.5, 9.41], [-5.97, -3.34, 10.72], [-5.97, -1.09, 11.04], [-7.46, -2.79, 11.37], [-7.46, -1.67, 12.67], [-5.97, -3.37, 12.99], [-5.97, -1.11, 13.31], [-7.46, -3.96, 14.63], [-7.46, -1.69, 14.92], [-5.97, -3.39, 15.29], [-5.97, -2.33, 16.79], [-7.47, -4.02, 16.8], [-7.48, -1.69, 17.15], [-8.96, 1.21, 6.82], [-8.96, 3.56, 7.24], [-7.46, 1.85, 7.24], [-7.46, 2.91, 8.74], [-8.96, 1.21, 9.12], [-8.96, 3.47, 9.41], [-7.46, 0.62, 10.72], [-7.46, 2.88, 11.04], [-8.96, 1.17, 11.37], [-8.96, 2.3, 12.67], [-7.47, 0.6, 12.98], [-7.46, 2.85, 13.31], [-8.96, 0.01, 14.63], [-8.96, 2.28, 14.92], [-7.47, 0.58, 15.29], [-7.47, 1.63, 16.8], [-8.96, -0.06, 16.8], [-8.97, 2.28, 17.22], [-4.48, -2.75, 6.82], [-4.48, -0.4, 7.24], [-8.96, 5.82, 7.24], [-2.99, -1.06, 8.74], [-4.48, -2.76, 9.12], [-4.48, -0.5, 9.41], [-8.96, 4.59, 10.72], [-2.99, -1.09, 11.04], [-4.48, -2.79, 11.37], [-4.48, -1.67, 12.67], [-8.96, 4.57, 12.98], [-2.99, -1.11, 13.31], [-10.45, 3.97, 14.63], [-4.48, -1.69, 14.92], [-8.97, 4.55, 15.27], [-8.96, 5.59, 16.79], [-10.45, 3.91, 16.79], [-4.48, -1.68, 17.24], [-5.97, 1.21, 6.82], [-5.97, 3.56, 7.24], [-4.48, 1.85, 7.24], [-4.48, 2.91, 8.74], [-5.97, 1.21, 9.12], [-5.97, 3.47, 9.41], [-4.48, 0.62, 10.72], [-4.48, 2.88, 11.04], [-5.97, 1.17, 11.37], [-5.97, 2.3, 12.67], [-4.48, 0.6, 12.98], [-4.48, 2.85, 13.31], [-5.98, 0.01, 14.61], [-5.98, 2.28, 14.91], [-4.48, 0.58, 15.26], [-4.48, 1.62, 16.77], [-5.97, -0.06, 16.74], [-5.97, 2.27, 17.21], [-7.46, 5.18, 6.82], [-1.49, -0.4, 7.24], [-5.97, 5.82, 7.24], [-5.97, 6.87, 8.74], [-7.46, 5.17, 9.12], [-1.49, -0.5, 9.41], [-5.97, 4.59, 10.72], [-5.97, 6.84, 11.04], [-7.46, 5.14, 11.37], [-7.46, 6.26, 12.67], [-5.97, 4.57, 12.98], [-5.97, 6.82, 13.32], [-7.47, 3.98, 14.61], [-7.47, 6.24, 14.92], [-5.97, 4.55, 15.27], [-5.97, 5.58, 16.79], [-7.46, 3.9, 16.72], [-7.47, 6.23, 17.22], [-2.98, 1.21, 6.82], [-2.99, 3.56, 7.24], [-1.49, 1.85, 7.24], [-13.43, -5.03, 8.74], [-2.98, 1.21, 9.12], [-2.99, 3.47, 9.41], [-1.49, 0.62, 10.72], [-13.44, -5.06, 11.04], [-2.99, 1.17, 11.37], [-2.99, 2.3, 12.67], [-1.49, 0.6, 12.98], [-13.43, -5.08, 13.32], [-2.99, 0.01, 14.61], [-2.98, 2.27, 14.93], [-1.49, 0.57, 15.28], [-1.5, 1.61, 16.8], [-2.99, -0.08, 16.73], [-2.99, 2.27, 17.22], [-4.48, 5.18, 6.82], [-16.42, -0.4, 7.24], [-14.93, -2.12, 7.24], [-14.93, -1.06, 8.74], [-4.48, 5.17, 9.12], [-16.42, -0.5, 9.41], [-14.93, -3.34, 10.72], [-14.93, -1.09, 11.04], [-4.48, 5.14, 11.37], [-16.42, -1.67, 12.67], [-14.93, -3.37, 12.99], [-14.93, -1.12, 13.32], [-4.48, 3.97, 14.62], [-16.41, -1.7, 14.92], [-14.92, -3.4, 15.29], [-14.93, -2.35, 16.78], [-4.49, 3.89, 16.76], [-16.42, -1.7, 17.22], [-11.94, -6.72, 6.82], [-11.94, -4.37, 7.24], [-10.45, -6.08, 7.24], [-10.45, -5.03, 8.74], [-11.94, -6.73, 9.12], [-11.94, -4.46, 9.41], [-16.42, 0.62, 10.72], [-10.45, -5.06, 11.04], [-11.94, -6.76, 11.37], [-11.94, -5.64, 12.67], [-16.42, 0.6, 12.99], [-10.45, -5.08, 13.32], [-17.91, -0.0, 14.63], [-11.94, -5.67, 14.93], [-16.42, 0.56, 15.29], [-10.45, -6.32, 16.77], [-5.98, 7.85, 16.79], [-11.94, -5.69, 17.25], [-4.14, -2.72, 29.02], [-2.44, 0.11, 28.03], [-7.97, 5.78, 26.55], [-4.57, -0.46, 25.7], [-7.98, 5.79, 23.13], [-4.53, -0.5, 22.33], [-10.1, 5.13, 20.94], [-6.64, -1.22, 19.83], [-8.4, -3.86, 29.02], [-6.7, -1.02, 28.03], [-6.27, -3.29, 26.55], [-8.83, -1.6, 25.7], [-6.27, -3.35, 23.14], [-8.83, -1.66, 22.36], [-8.39, -3.9, 20.87], [-11.05, -2.23, 19.8], [-9.26, 0.68, 29.02], [-7.56, 3.51, 28.03], [-7.12, 1.24, 26.55], [-9.69, 2.94, 25.7], [-7.12, 1.2, 23.14], [-9.65, 2.88, 22.37], [-9.22, 0.6, 20.92], [-11.77, 2.21, 19.87], [-12.67, -4.99, 29.02], [-10.97, -2.16, 28.03], [-10.53, -4.42, 26.55], [-13.1, -2.73, 25.7], [-10.54, -4.41, 23.15], [-13.13, -2.67, 22.4], [-12.73, -4.9, 20.9], [-15.24, -3.07, 19.75], [-13.52, -0.46, 29.02], [-11.82, 2.38, 28.03], [-11.39, 0.11, 26.55], [-13.95, 1.8, 25.7], [-11.39, 0.08, 23.15], [-13.97, 1.8, 22.39], [-13.54, -0.42, 20.88], [-10.17, -6.61, 19.77], [-4.99, 1.81, 29.02], [-15.23, -3.29, 28.03], [-2.86, 2.38, 26.55], [-5.42, 4.07, 25.7], [-2.87, 2.42, 23.16], [-5.42, 4.16, 22.33], [-5.01, 1.82, 21.05], [-7.53, 3.51, 19.79], [-5.85, 6.34, 29.02], [-10.11, -6.69, 28.03], [-15.65, -1.02, 26.55], [-12.25, -7.26, 25.7], [-15.66, -0.98, 23.16], [-12.27, -7.15, 22.38], [-5.87, 6.46, 20.98], [-2.41, 0.3, 19.76]], "relaxed_positions_A": [[-13.43, -2.75, 6.82], [-13.44, -0.4, 7.24], [-11.94, -2.12, 7.24], [-11.94, -1.06, 8.74], [-13.43, -2.76, 9.12], [-13.44, -0.5, 9.41], [-11.94, -3.34, 10.72], [-11.94, -1.09, 11.04], [-13.44, -2.79, 11.37], [-13.44, -1.67, 12.67], [-11.94, -3.37, 12.99], [-11.94, -1.11, 13.33], [-13.43, -3.96, 14.64], [-13.44, -1.69, 14.94], [-11.94, -3.38, 15.3], [-11.94, -2.32, 16.78], [-13.42, -4.03, 16.82], [-13.43, -1.71, 17.27], [-14.93, 1.21, 6.82], [-8.96, -4.37, 7.24], [-13.43, 1.85, 7.24], [-13.43, 2.91, 8.74], [-14.93, 1.21, 9.12], [-8.96, -4.46, 9.41], [-13.44, 0.62, 10.72], [-13.44, 2.88, 11.04], [-14.93, 1.17, 11.37], [-8.96, -5.64, 12.67], [-13.44, 0.6, 12.99], [-13.44, 2.86, 13.32], [-14.92, 0.01, 14.64], [-8.96, -5.65, 14.93], [-13.44, 0.59, 15.3], [-13.44, 1.65, 16.8], [-14.9, -0.06, 16.8], [-8.96, -5.65, 17.21], [-10.45, -2.75, 6.82], [-10.45, -0.4, 7.24], [-8.96, -2.12, 7.24], [-8.96, -1.06, 8.74], [-10.45, -2.76, 9.12], [-10.45, -0.5, 9.41], [-8.96, -3.34, 10.72], [-8.96, -1.09, 11.04], [-10.45, -2.79, 11.37], [-10.45, -1.67, 12.67], [-8.96, -3.37, 12.99], [-8.96, -1.1, 13.32], [-10.45, -3.95, 14.63], [-10.46, -1.68, 14.93], [-8.96, -3.37, 15.3], [-8.96, -2.31, 16.81], [-10.44, -4.02, 16.77], [-10.45, -1.67, 17.15], [-11.94, 1.21, 6.82], [-11.94, 3.56, 7.24], [-10.45, 1.85, 7.24], [-10.45, 2.91, 8.74], [-11.94, 1.21, 9.12], [-11.94, 3.47, 9.41], [-10.45, 0.62, 10.72], [-10.45, 2.88, 11.04], [-11.94, 1.17, 11.37], [-11.94, 2.3, 12.67], [-10.45, 0.6, 12.99], [-10.45, 2.86, 13.32], [-11.94, 0.02, 14.63], [-11.94, 2.3, 14.93], [-10.45, 0.6, 15.31], [-10.45, 1.66, 16.8], [-11.95, -0.05, 16.78], [-11.95, 2.3, 17.14], [-7.46, -2.75, 6.82], [-7.46, -0.4, 7.24], [-5.97, -2.12, 7.24], [-5.97, -1.06, 8.74], [-7.46, -2.76, 9.12], [-7.46, -0.5, 9.41], [-5.97, -3.34, 10.72], [-5.97, -1.09, 11.04], [-7.46, -2.79, 11.37], [-7.46, -1.67, 12.67], [-5.97, -3.37, 12.99], [-5.97, -1.11, 13.32], [-7.46, -3.95, 14.64], [-7.46, -1.67, 14.94], [-5.97, -3.37, 15.31], [-5.97, -2.3, 16.81], [-7.48, -4.0, 16.81], [-7.47, -1.67, 17.17], [-8.96, 1.21, 6.82], [-8.96, 3.56, 7.24], [-7.46, 1.85, 7.24], [-7.46, 2.91, 8.74], [-8.96, 1.21, 9.12], [-8.96, 3.47, 9.41], [-7.46, 0.62, 10.72], [-7.46, 2.88, 11.04], [-8.96, 1.17, 11.37], [-8.96, 2.3, 12.67], [-7.47, 0.6, 12.99], [-7.47, 2.86, 13.32], [-8.96, 0.02, 14.64], [-8.96, 2.29, 14.94], [-7.47, 0.6, 15.31], [-7.46, 1.66, 16.82], [-8.96, -0.04, 16.82], [-8.96, 2.29, 17.25], [-4.48, -2.75, 6.82], [-4.48, -0.4, 7.24], [-8.96, 5.82, 7.24], [-2.99, -1.06, 8.74], [-4.48, -2.76, 9.12], [-4.48, -0.5, 9.41], [-8.96, 4.59, 10.72], [-2.99, -1.09, 11.04], [-4.48, -2.79, 11.37], [-4.48, -1.67, 12.67], [-8.96, 4.57, 12.98], [-2.99, -1.11, 13.32], [-10.45, 3.99, 14.64], [-4.49, -1.67, 14.93], [-8.96, 4.57, 15.29], [-8.96, 5.62, 16.81], [-10.44, 3.93, 16.8], [-4.47, -1.67, 17.26], [-5.97, 1.21, 6.82], [-5.97, 3.56, 7.24], [-4.48, 1.85, 7.24], [-4.48, 2.91, 8.74], [-5.97, 1.21, 9.12], [-5.97, 3.47, 9.41], [-4.48, 0.62, 10.72], [-4.48, 2.88, 11.04], [-5.97, 1.17, 11.37], [-5.97, 2.3, 12.67], [-4.48, 0.6, 12.98], [-4.48, 2.86, 13.32], [-5.98, 0.03, 14.63], [-5.98, 2.29, 14.93], [-4.48, 0.6, 15.28], [-4.47, 1.65, 16.8], [-5.96, -0.03, 16.77], [-5.96, 2.28, 17.23], [-7.46, 5.18, 6.82], [-1.49, -0.4, 7.24], [-5.97, 5.82, 7.24], [-5.97, 6.87, 8.74], [-7.46, 5.17, 9.12], [-1.49, -0.5, 9.41], [-5.97, 4.59, 10.72], [-5.97, 6.84, 11.04], [-7.46, 5.14, 11.37], [-7.46, 6.26, 12.67], [-5.97, 4.57, 12.98], [-5.97, 6.83, 13.32], [-7.47, 3.99, 14.62], [-7.47, 6.26, 14.93], [-5.97, 4.57, 15.29], [-5.97, 5.61, 16.82], [-7.46, 3.92, 16.74], [-7.46, 6.24, 17.24], [-2.98, 1.21, 6.82], [-2.99, 3.56, 7.24], [-1.49, 1.85, 7.24], [-13.43, -5.03, 8.74], [-2.98, 1.21, 9.12], [-2.99, 3.47, 9.41], [-1.49, 0.62, 10.72], [-13.44, -5.06, 11.04], [-2.99, 1.17, 11.37], [-2.99, 2.3, 12.67], [-1.49, 0.6, 12.98], [-13.43, -5.08, 13.33], [-2.98, 0.02, 14.62], [-2.98, 2.29, 14.94], [-1.49, 0.59, 15.3], [-1.49, 1.64, 16.82], [-3.0, -0.05, 16.74], [-2.98, 2.28, 17.24], [-4.48, 5.18, 6.82], [-16.42, -0.4, 7.24], [-14.93, -2.12, 7.24], [-14.93, -1.06, 8.74], [-4.48, 5.17, 9.12], [-16.42, -0.5, 9.41], [-14.93, -3.34, 10.72], [-14.93, -1.09, 11.04], [-4.48, 5.14, 11.37], [-16.42, -1.67, 12.67], [-14.93, -3.37, 12.99], [-14.93, -1.11, 13.33], [-4.48, 3.98, 14.63], [-16.41, -1.68, 14.94], [-14.92, -3.38, 15.31], [-14.92, -2.32, 16.78], [-4.49, 3.91, 16.77], [-16.42, -1.69, 17.24], [-11.94, -6.72, 6.82], [-11.94, -4.37, 7.24], [-10.45, -6.08, 7.24], [-10.45, -5.03, 8.74], [-11.94, -6.73, 9.12], [-11.94, -4.46, 9.41], [-16.42, 0.62, 10.72], [-10.45, -5.06, 11.04], [-11.94, -6.76, 11.37], [-11.94, -5.64, 12.67], [-16.42, 0.6, 12.99], [-10.45, -5.08, 13.33], [-17.91, 0.01, 14.64], [-11.94, -5.66, 14.94], [-16.42, 0.58, 15.31], [-10.45, -6.29, 16.77], [-5.97, 7.87, 16.81], [-11.94, -5.68, 17.27], [-4.13, -2.72, 29.17], [-2.43, 0.12, 28.18], [-7.97, 5.78, 26.69], [-4.56, -0.46, 25.84], [-7.97, 5.79, 23.27], [-4.54, -0.49, 22.42], [-10.09, 5.12, 21.08], [-6.61, -1.23, 19.91], [-8.4, -3.85, 29.17], [-6.7, -1.02, 28.18], [-6.26, -3.28, 26.69], [-8.83, -1.59, 25.84], [-6.27, -3.35, 23.28], [-8.83, -1.68, 22.45], [-8.36, -3.92, 20.98], [-11.01, -2.23, 19.88], [-9.25, 0.68, 29.17], [-7.55, 3.52, 28.18], [-7.12, 1.25, 26.69], [-9.68, 2.94, 25.84], [-7.12, 1.2, 23.28], [-9.65, 2.85, 22.45], [-9.2, 0.57, 21.0], [-11.74, 2.19, 19.92], [-12.66, -4.99, 29.17], [-10.96, -2.15, 28.18], [-10.53, -4.42, 26.69], [-13.09, -2.73, 25.84], [-10.54, -4.42, 23.27], [-13.11, -2.66, 22.47], [-12.72, -4.89, 20.97], [-15.24, -3.06, 19.81], [-13.52, -0.45, 29.17], [-11.82, 2.38, 28.18], [-11.38, 0.12, 26.69], [-13.95, 1.81, 25.84], [-11.39, 0.07, 23.28], [-13.95, 1.78, 22.47], [-13.53, -0.43, 20.94], [-10.17, -6.59, 19.83], [-4.99, 1.81, 29.17], [-15.23, -3.28, 28.18], [-2.85, 2.38, 26.69], [-5.42, 4.07, 25.84], [-2.86, 2.44, 23.28], [-5.42, 4.16, 22.4], [-5.0, 1.83, 21.15], [-7.53, 3.5, 19.87], [-5.84, 6.35, 29.17], [-10.11, -6.68, 28.18], [-15.65, -1.02, 26.69], [-12.24, -7.26, 25.84], [-15.66, -0.98, 23.27], [-12.27, -7.15, 22.44], [-5.88, 6.46, 21.05], [-2.45, 0.31, 19.83]], "largest_force_eV_per_A": 0.046}, "run_times": ["structure search with the learned potential PET-MAD and D3 (272 atoms): 377 s on 16 vCPUs (Intel Xeon).", "r²SCAN+rVV10 relaxation of a slab in our DFT code, 2 runs (216 to 272 atoms): 209 to 814 s each on 16 vCPUs (Intel Xeon).", "r²SCAN+rVV10 single point of a slab in our DFT code, 2 runs (56 to 272 atoms): 210 to 6,450 s each on 16 vCPUs (Intel Xeon).", "r²SCAN+rVV10 single point of a slab in our DFT code (216 atoms): 104 s on 16 vCPUs (Intel Xeon).", "r²SCAN+rVV10 relaxation of a slab in our DFT code (56 atoms): 184 s on 16 vCPUs (Intel Xeon)."]}